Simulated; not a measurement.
{"series": "Ni in place of Si at the interfaces of NiSi2 (fluorite)", "what_changes": "the other material or the faces that meet", "about": "These values are gathered from the members' own records, and the series may have further members that aren't given here. A pair of members is compared in the methods that have both. The methods disagree on it if two put it in opposite orders, each by more than any stated margin, and it's otherwise too close to tell if one is within that margin. Signs are counted likewise. A percentage is null where the mean size is within the margin. Agreement between methods doesn't show that they're right.", "quantities": [{"quantity": "segregation energy, in eV: the guest's lowest form at the interface less its lowest in the bulk, so negative where it's bound", "methods_and_checks": ["r²SCAN relaxations, from a learned potential's search, with the other methods as single points on those structures, scaled to their own lattices. They're at 0 K, with one guest in a small periodic cell. A guest is kept to its named sort of site, in the bulk too, though it may prefer another. In our tests on 6 cases at interfaces, twice the area moved the lowest segregation energy by 0.04 eV on average (8% of the mean size, and at most 0.11 eV), and the change in the work of separation by 0.07 eV on average (8% of the mean size, and at most 0.18 eV). Harder searches on other potentials found a form over 0.05 eV lower, in the bulk or at the interface, in none of 20 random cases, and on the faces in 4 of 20. None of those tests had a compound wire or SiO2. Too few measurements could be compared to pass or fail our segregation energies at interfaces. Against the only one, a loosely measured enthalpy at Al's interface with Al₂O₃, r²SCAN bound the guest too weakly, by 57% of the measured size."], "members": [{"member": "metastable form of the coincidence interface of Si-terminated NiSi2(111) with N-terminated TiN(111)", "note": "The clean interface is only metastable. ", "r²SCAN": 0.61, "PBEsol": 0.51, "RPBE": 0.31}, {"member": "coincidence interface of Si-terminated NiSi2(111) with Si-terminated 3C-SiC(111)", "r²SCAN": 0.48, "PBEsol": 0.3, "RPBE": 0.15}, {"member": "coincidence interface of Si-terminated NiSi2(111) with N-terminated TiN(111)", "note": "The clean interface already has Si on a site of the crystal's Ni (1.7 Å from the plane) and Ni on a site of the crystal's Si (4.1 Å from the plane). Sites here are named by their atoms in the clean cell. So a guest or vacancy in such an atom's place is really on the other sublattice, and its binding includes that antisite's removal, while the other element in its place restores the crystal's order.", "r²SCAN": 0.68, "PBEsol": 0.56, "RPBE": 0.34}, {"member": "coincidence interface of Si-terminated NiSi2(111) with Ti-terminated TiN(111)", "r²SCAN": 0.35, "PBEsol": 0.25, "RPBE": 0.12}, {"member": "coincidence interface of Si-terminated NiSi2(111) with Ta-terminated WC-type TaN(0001)", "r²SCAN": 0.3, "PBEsol": 0.14, "RPBE": 0.03}, {"member": "metastable form of the coincidence interface of Si-terminated NiSi2(111) with O-terminated α-quartz SiO2(0001)", "note": "The clean interface is only metastable. The clean interface already has Ni on a site of the crystal's Si (2.4 Å from the plane). Sites here are named by their atoms in the clean cell. So a guest or vacancy in such an atom's place is really on the other sublattice, and its binding includes that antisite's removal, while the other element in its place restores the crystal's order.", "r²SCAN": 1.07, "PBEsol": 0.86, "RPBE": 0.67}, {"member": "coincidence interface of Si-terminated NiSi2(111) with O-terminated α-quartz SiO2(0001)", "note": "The clean interface already has Ni on a site of the crystal's Si (4.9 Å from the plane). Sites here are named by their atoms in the clean cell. So a guest or vacancy in such an atom's place is really on the other sublattice, and its binding includes that antisite's removal, while the other element in its place restores the crystal's order.", "r²SCAN": 0.88, "PBEsol": 0.62, "RPBE": 0.42}], "agreement": {"margin": 0.05, "all methods": {"on_each_member's_sign": {"agree": 6, "disagree": 0, "too_close_to_tell": 1}, "on_each_pair's_order": {"agree": 18, "disagree": 0, "too_close_to_tell": 3}}, "PBEsol against r²SCAN": {"on_each_member's_sign": {"agree": 7, "disagree": 0}, "on_each_pair's_order": {"agree": 18, "disagree": 0, "too_close_to_tell": 3}, "mean_difference": -0.161, "mean_absolute_difference_as_percent_of_the_mean_size": 25.9, "mean_absolute_difference_in_changes_between_members_as_percent_of_their_mean_size": 21.3}, "RPBE against r²SCAN": {"on_each_member's_sign": {"agree": 6, "disagree": 0, "too_close_to_tell": 1}, "on_each_pair's_order": {"agree": 18, "disagree": 0, "too_close_to_tell": 3}, "mean_difference": -0.333, "mean_absolute_difference_as_percent_of_the_mean_size": 53.3, "mean_absolute_difference_in_changes_between_members_as_percent_of_their_mean_size": 27.7}}}, {"quantity": "change in the ideal work of separation, in eV for each guest, when the interface is parted into two free faces, with the guest on the face of the wire", "methods_and_checks": ["r²SCAN relaxations, from a learned potential's search, with the other methods as single points on those structures, scaled to their own lattices. They're at 0 K, with one guest in a small periodic cell. A guest is kept to its named sort of site, in the bulk too, though it may prefer another. In our tests on 6 cases at interfaces, twice the area moved the lowest segregation energy by 0.04 eV on average (8% of the mean size, and at most 0.11 eV), and the change in the work of separation by 0.07 eV on average (8% of the mean size, and at most 0.18 eV). Harder searches on other potentials found a form over 0.05 eV lower, in the bulk or at the interface, in none of 20 random cases, and on the faces in 4 of 20. None of those tests had a compound wire or SiO2. This sort missed its lab check, of the sign of a guest's effect on adhesion. With the guest in the lowest form that counted on either face, r²SCAN (in some cases r²SCAN+rVV10) had the right sign in 12 of 13 cases where it lowers a measured adhesion, and in 6 of 11 where it raises one (3 of 11 before we found values on oxides' faces unsound, and stopped counting them). With the guest kept on the wire's face those were 9 of 13 and 9 of 11. Most of the measurements are loose, and a bare face can be far more reactive than a real one."], "members": [{"member": "metastable form of the coincidence interface of Si-terminated NiSi2(111) with N-terminated TiN(111)", "note": "The clean interface is only metastable. The clean NiSi2 parts more easily within itself, so this isn't where the joint would break, and its own atoms may also gain by staying on the other face. So its faces are metastable, and the value of a guest that disturbs them is unsure by up to about 1.4 eV.", "r²SCAN": -0.28, "PBEsol": -0.41, "RPBE": -0.32}, {"member": "coincidence interface of Si-terminated NiSi2(111) with Si-terminated 3C-SiC(111)", "note": "In r²SCAN, PBEsol and RPBE, on the faces, the cell without the guest is magnetic, and the guest can change its moments. The clean NiSi2 parts more easily within itself, so this isn't where the joint would break, and its own atoms may also gain by staying on the other face.", "r²SCAN": -0.2, "PBEsol": -0.23, "RPBE": -0.18}, {"member": "coincidence interface of Si-terminated NiSi2(111) with N-terminated TiN(111)", "note": "The clean NiSi2 parts more easily within itself, so this isn't where the joint would break, and its own atoms may also gain by staying on the other face. So its faces are metastable, and the value of a guest that disturbs them is unsure by up to about 1.0 eV. The clean interface already has Si on a site of the crystal's Ni (1.7 Å from the plane) and Ni on a site of the crystal's Si (4.1 Å from the plane). Sites here are named by their atoms in the clean cell. So a guest or vacancy in such an atom's place is really on the other sublattice, and its binding includes that antisite's removal, while the other element in its place restores the crystal's order.", "r²SCAN": -0.67, "PBEsol": -0.69, "RPBE": -0.64}, {"member": "coincidence interface of Si-terminated NiSi2(111) with Ti-terminated TiN(111)", "note": "In r²SCAN, PBEsol and RPBE, on the faces, the cell without the guest is magnetic, and the guest can change its moments. The clean NiSi2 parts more easily within itself, so this isn't where the joint would break, and its own atoms may also gain by staying on the other face.", "r²SCAN": 0.1, "PBEsol": -0.01, "RPBE": 0.02}, {"member": "coincidence interface of Si-terminated NiSi2(111) with Ta-terminated WC-type TaN(0001)", "note": "In r²SCAN, on the faces, the cell without the guest is magnetic, which may be an artefact. The clean NiSi2 parts more easily within itself, so this isn't where the joint would break, and its own atoms may also gain by staying on the other face.", "r²SCAN": 0.16, "PBEsol": 0.11, "RPBE": 0.11}, {"member": "metastable form of the coincidence interface of Si-terminated NiSi2(111) with O-terminated α-quartz SiO2(0001)", "note": "The clean interface is only metastable. Relaxed again without the guest, the host of the form on the NiSi2 ends in another form, 0.56 eV below the clean parted cell in r²SCAN. The guest's energies there count from that host. If it takes that form only once the guest has gone, they're too high by as much. In r²SCAN, PBEsol and RPBE, on the faces, the cell without the guest is magnetic, and the guest can change its moments. The clean NiSi2 parts more easily within itself, so this isn't where the joint would break, and its own atoms may also gain by staying on the other face. So its faces are metastable, and the value of a guest that disturbs them is unsure by up to about 1.2 eV. The bare oxygen-rich face is far more reactive than a real one, and the lowest way of pairing its oxygens wasn't searched for. The clean interface already has Ni on a site of the crystal's Si (2.4 Å from the plane). Sites here are named by their atoms in the clean cell. So a guest or vacancy in such an atom's place is really on the other sublattice, and its binding includes that antisite's removal, while the other element in its place restores the crystal's order.", "r²SCAN": -1.47, "PBEsol": -1.25, "RPBE": -1.15}, {"member": "coincidence interface of Si-terminated NiSi2(111) with O-terminated α-quartz SiO2(0001)", "note": "A form on the faces that relaxed about 0.1 eV lower isn't counted, since in it the guest and another defect lie apart. The clean NiSi2 parts more easily within itself, so this isn't where the joint would break, and its own atoms may also gain by staying on the other face. The bare oxygen-rich face is far more reactive than a real one, and the lowest way of pairing its oxygens wasn't searched for. The clean interface already has Ni on a site of the crystal's Si (4.9 Å from the plane). Sites here are named by their atoms in the clean cell. So a guest or vacancy in such an atom's place is really on the other sublattice, and its binding includes that antisite's removal, while the other element in its place restores the crystal's order.", "r²SCAN": -0.78, "PBEsol": -0.66, "RPBE": -0.61}], "agreement": {"margin": 0.05, "all methods": {"on_each_member's_sign": {"agree": 6, "disagree": 0, "too_close_to_tell": 1}, "on_each_pair's_order": {"agree": 20, "disagree": 0, "too_close_to_tell": 1}}, "PBEsol against r²SCAN": {"on_each_member's_sign": {"agree": 6, "disagree": 0, "too_close_to_tell": 1}, "on_each_pair's_order": {"agree": 20, "disagree": 0, "too_close_to_tell": 1}, "mean_difference": 0.0, "mean_absolute_difference_as_percent_of_the_mean_size": 18.6, "mean_absolute_difference_in_changes_between_members_as_percent_of_their_mean_size": 21.6}, "RPBE against r²SCAN": {"on_each_member's_sign": {"agree": 6, "disagree": 0, "too_close_to_tell": 1}, "on_each_pair's_order": {"agree": 20, "disagree": 0, "too_close_to_tell": 1}, "mean_difference": 0.0529, "mean_absolute_difference_as_percent_of_the_mean_size": 19.4, "mean_absolute_difference_in_changes_between_members_as_percent_of_their_mean_size": 24.0}}}]}